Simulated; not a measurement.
{"formula": "NaHg2AlF8", "space_group": "C2/m", "property": "relaxed structure and formation energy", "method": {"name": "r²SCAN", "program": "our DFT code", "known_error": "On oxides and halides in our tests, it missed measured formation enthalpies by 0.07 eV per atom and volumes by 1% on average. Its competing phases and elements may have used any of our builds. Put on one zero, their energies agreed within 0.13 meV per atom in nine of ten, but about one magnetic run in fifty ended in another state."}, "notes": ["The values with spin–orbit coupling rest on a further run, with no atom moved. All the others leave it out. In our tests on six compounds, our DFT code and VASP differed by 0.01 eV per atom on average in the coupling's effect on the formation energy.", "The hull is built from a list of measured and predicted phases of these elements, in the same method. Most of those were relaxed by a learned potential and then loosely by DFT, which in a few left the potential's cell as it was.", "A label such as F1 counts that element's sites, in the structure's order.", "The formation energy is relative to bcc Na, solid Hg, fcc Al and F₂ molecules.", "Our list of phases has no other structure of this formula, so none was compared.", "The gap of a halide in r²SCAN is typically 25 to 35% too narrow, by our tests.", "With spin–orbit coupling a gap in r²SCAN is usually too narrow, so it needn't be nearer the real one than the gap without."], "values": {"formation_energy_eV_per_atom": -2.562, "energy_above_hull_meV_per_atom": 52, "cohesive_energy_eV_per_atom": 3.61, "band_gap_eV": 2.78, "gap_is_direct": false, "least_direct_gap_eV": 2.94, "density_g_per_cm3": 5.98, "volume_Å3_per_atom": 13.96, "magnetic_order": "none", "formation_energy_with_spin_orbit_eV_per_atom": -2.552, "band_gap_with_spin_orbit_eV": 2.68, "least_direct_gap_with_spin_orbit_eV": 2.84, "dimensions_of_bonding": 3, "is_polar": false, "nearest_neighbours_Å": {"Al–F": 1.8, "Na–F": 2.16, "Hg–F": 2.21}, "neighbours": {"Na": "6 F (2 at 2.16 and 4 at 2.44 Å, the nearest two 180° apart)", "Hg": "6 F at 2.21 to 2.55 Å [HgF₆ octahedron, uneven bonds, angles 76 to 114°]", "Al": "6 F (4 at 1.80 and 2 at 1.84 Å) [AlF₆ octahedron, angles 86 to 94°]", "F1": "1 Al at 1.84 Å and 2 Hg at 2.21 and 2.55 Å", "F2": "1 Na at 2.16 Å and 2 Hg at 2.21 and 2.26 Å", "F3": "1 Al at 1.80 Å, 1 Hg at 2.35 Å and 1 Na at 2.44 Å"}, "shortest_distances_of_other_pairs_Å": {"Hg–Hg": 3.41, "Na–Al": 3.42, "Hg–Al": 3.54, "Na–Hg": 3.72}, "lowest_mixture_of_other_formulas": [{"formula": "HgF2", "space_group": "Fm-3m", "share_of_atoms": 0.5, "formation_energy_eV_per_atom": -1.614, "structure_is_from": "the Materials Project"}, {"formula": "Na5Al3F14", "space_group": "P4/mnc", "share_of_atoms": 0.367, "formation_energy_eV_per_atom": -3.521, "structure_is_from": "the Materials Project"}, {"formula": "AlF3", "space_group": "R-3c", "share_of_atoms": 0.133, "formation_energy_eV_per_atom": -3.87, "structure_is_from": "the Materials Project"}], "energy_above_that_mixture_meV_per_atom": 52}, "structure": {"cell": {"a": 7.006, "b": 7.005, "c": 6.833, "beta": 92.64}, "sites": [["Na", "2a", 0, 0, 0], ["Hg", "4i", 0.4572, 0, 0.7433], ["Al", "2c", 0, 0, 0.5], ["F", "4i", 0.2617, 0, 0.4804], ["F", "4i", 0.3082, 0, 0.0294], ["F", "8j", 0.0229, 0.1754, 0.6931]], "relaxed_in": "r²SCAN", "before_relaxation": {"source": "a calculated one from the Alexandria database", "space_group": "C2/m", "cell": {"a": 7.169, "b": 7.137, "c": 6.981, "beta": 90.6}, "sites": [["Na", "2a", 0, 0, 0], ["Hg", "4i", 0.4926, 0, 0.7429], ["Al", "2c", 0, 0, 0.5], ["F", "4i", 0.2624, 0, 0.4982], ["F", "4i", 0.3044, 0, 0.0057], ["F", "8j", 0.003, 0.1743, 0.6916]]}}, "notes_on_the_results": {"notes": ["DFT reaches this structure both by itself and after a learned potential has taken the relaxation's first steps. No distortion of lower symmetry was looked for, except any that an order of spins or orbitals brings, so the crystal may be unstable against one.", "Through its 6 F, Na shares edges with 2 Al, and corners with 8 Hg. Through its 6 F, Hg shares edges with 2 Hg, and corners with 4 Na and 4 Al. Through its 6 F, Al shares edges with 2 Na, and corners with 8 Hg.", "No moments survive from a start with parallel spins.", "The band gap is indirect, from the zone-boundary point k = (0.5, 0.5, 0) to Γ. The least direct gap lies at Γ. Here k is in the reciprocal axes of the conventional cell."]}, "run_times": {"relaxation_and_ground_state": ["The learned potential PET-MAD, first guess at the structure, which DFT may not use (12 atoms): 10 s on 4 vCPUs (AMD EPYC).", "Our DFT code, r²SCAN single point, 3 runs (12 atoms): from 9 s (32 k-points) to 28 s (64 k-points, spin-polarised) on 4 vCPUs (Intel Xeon), summing to 65 s.", "Our DFT code, r²SCAN relaxation, 3 runs (12 atoms): from 14 s (32 k-points, 4 steps) to 24 s (64 k-points, 8 steps) on 4 vCPUs (Intel Xeon), summing to 56 s.", "Our DFT code, r²SCAN relaxation (12 atoms, 256 k-points, 2 steps): 6 s on 16 vCPUs (Intel Xeon).", "Our DFT code, r²SCAN single point with band energies (12 atoms, 64 k-points, bands at 106 k-points): 3 s on 16 vCPUs (AMD EPYC).", "Our DFT code, r²SCAN single point with band energies (12 atoms, 64 k-points, bands at 36 k-points): 14 s on 4 vCPUs (Intel Xeon).", "Our DFT code, r²SCAN+SOC single point with band energies, 2 runs (12 atoms, 32 k-points): 8 s (bands at 12 k-points) and 11 s (with a search for the band edges over many further k-points) on 16 vCPUs (Intel Xeon).", "Together these used 17 vCPU-minutes."]}}